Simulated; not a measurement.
{"formula": "BaAgSF", "space_group": "P4/nmm", "property": "large polarons", "method": {"name": "r²SCAN, by Fröhlich's model and Feynman's solution of it, from the band masses, the Born charges and the vibrations at Γ", "program": "dft", "known_error": "In our tests on six simple semiconductors and halides, the electrons' coupling lay within 20% of the value that follows from measurements in five (listed by Devreese, arXiv:cond-mat/0004497) and was half of it in CuCl (whose measured phonon we took from memory), and holes, edges of d or f bands and compounds of Pb, Bi or Po weren't tested."}, "notes": ["Masses are in electron masses, at the polar phonons' energy from each band edge, and α is the Fröhlich coupling. The model leaves out short-range forces, which can trap a carrier whatever its α.", "The remaining notes are on the crystal's structure and ground state.", "r²SCAN puts Cu's and Ag's filled d levels too high, so such a compound's gap is typically 0.6 to 1.1 eV too narrow, and can close."], "structure": {"origin_choice": 2, "cell": {"a": 4.245, "c": 9.367}, "sites": [["Ag", "2a", 0.75, 0.25, 0], ["Ba", "2c", 0.25, 0.25, 0.3339], ["S", "2c", 0.25, 0.25, 0.8238], ["F", "2b", 0.75, 0.25, 0.5]], "relaxed_in": "r²SCAN", "starting_structure": "a calculated one from the Materials Project"}, "values": {"electron_frohlich_coupling": 2.11, "electron_polaron_binding_meV": 65, "electron_polaron_mass_m_e": 0.64, "hole_frohlich_coupling": 4.09, "hole_polaron_binding_meV": 133, "hole_polaron_mass_m_e": 4.3, "mean_longitudinal_polar_phonon_meV": 30}, "ground_state": {"method": "r²SCAN", "program": "dft", "energy_above_hull_meV_per_atom": 0, "magnetic_order": "none"}, "notes_on_the_results": {"notes": ["ε∞ is 4.70 and ε₀ is 15.9, and 1/ε∞ − 1/ε₀, as a mean over directions, is 0.150. The longitudinal polar modes that screen most lie between 21 and 42 meV.", "Electrons, at Γ: the conductivity mass is 0.42, and α uses ⟨√m⟩² = 0.42. Summed over the polar modes, α is 2.11, and with a mean phonon of 30 meV the length √(ħ/2mω) is 17.4 Å. The polaron is bound by 65.2 meV, and its mass is 0.64.", "Holes, at Γ: the conductivity mass is 1.1, and α uses ⟨√m⟩² = 1.6, over 2 bands. Summed over the polar modes, α is 4.09, and with a mean phonon of 31 meV the length √(ħ/2mω) is 8.9 Å. The polaron is bound by 133 meV, and its mass is 4.3. With the band's anisotropy, the coupling adds to the polaron's mass, to first order, as α = 5.33 would in a round band. The bands' mixing, which is left out, would make the polaron heavier. By direction and band, the masses run from about 0.38 to 24 or more, so one mass stands for them only roughly. The band is no ellipsoid, and by a rough estimate its warping could change the polaron's mass by a tenth to a fifth.", "Each band within 0.12 eV of an edge is calculated out to 0.4 Å⁻¹ from it, and interpolated smoothly between the calculated directions. The conductivity mass is from the carriers' mean squared speed in those bands, by Boltzmann's weights. Their kT is set to two fifths of the phonons' energy, so that a parabolic band's current would be carried at that energy.", "For the coupling and the range of masses, a band is taken as a parabola in each direction, which understates α and the polaron's mass where it flattens further out. Where it doesn't reach the phonons' energy, the parabola is fitted where it comes nearest to that, and is rough. In the coupling, a split-off band counts by its Boltzmann factor at 300 K, or is left out if it's over 0.04 eV away and flat in some direction. A polaron's mass is the conductivity mass times the factor that Feynman's whole solution gives for the ellipsoid that best fits its band."]}, "run_times": {"this_property": ["r²SCAN DFPT Γ-point phonons, permittivity and Born charges with their ground state (8 atoms, 100 k-points, 400-point k-mesh for the field's response in a reduced basis): 61 s on 16 vCPUs (AMD EPYC).", "r²SCAN single point with band energies, 2 runs (8 atoms, 64 k-points): 5 s (bands at 49 k-points) and 57 s (bands at 169 k-points) on 4 vCPUs.", "Together these used 20 vCPU-minutes."]}}